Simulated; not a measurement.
{"formula": "LiMnFeF6", "space_group": "P321", "property": "barrier to an ion's migration", "of": {"ion": "Li", "charge": 1, "mechanism": "vacancy", "path": "the easiest that leads in all three directions"}, "method": {"name": "r²SCAN+U (U = 1.7 eV on Mn and 2.5 eV on Fe) in a supercell, on paths from nudged elastic bands in the learned potential PET-OMat", "program": "The DFT code, with UPET 0.3.1 and ASE 3.30 for the paths", "known_error": ""}, "notes": ["The barrier is the least energy, above the lowest form of one isolated vacancy, at which the hops that were found join into one network in three directions. The energy to make the vacancy, its binding to other defects, and zero-point motion are left out.", "The supercell has 54 atoms and repeats every 8.7 Å, with the crystal's lattice held. The vacancy is made by removing Li⁺, against a uniform background charge, so no polaron goes with it.", "The potential's own figures and the size corrections come from structures that the learned potential PET-OMat relaxed and DFT didn't. The potential was trained on PBE, and has no notion of charge.", "Each energy has its own size correction, for the strain between the defect and its periodic copies, which the potential finds in a cell of 324 atoms. By a sum over point charges, the charge's interaction with its copies makes the barrier too high by about 0.7 eV divided by the static permittivity, which wasn't calculated.", "To the potential this lattice is squeezed, with a mean pressure of 3.6 GPa, which can shift its own values. PET-OMat learned the oxides and fluorides of Fe and Mn with a Hubbard U. PET-OMat takes no spins as input, and learned mostly from parallel ones.", "The search follows a limited number of forms and hops, and can miss a lower path.", "Fixed settings of the search for hops, unless a run says otherwise: BFGS relaxes the defect's forms to 0.015 eV/Å or for 150 steps, whichever comes first. Each hop is first relaxed halfway along, in up to 5 of the roomiest ways past the atoms in between. Only hops that may bear on a barrier, and a few more, get a band, by one of those ways. Another way gets one only if its middle lies below that band's top, so a lower way can be missed. A band starts with 5 to 9 images between its ends, and has springs of 1 eV/Å² and the improved tangent. FIRE moves it to 0.3 eV/Å or for 25 steps, and then, with its top image climbing and looser limits for the others, to 0.04 eV/Å or for 80 steps. A band that passes a resting place is split there. A top image that hasn't settled is then moved on its own, by BFGS. A hop is given up if its ends relax to other places, if over 0.12 eV/Å is left on its top image, or if an atom jumps over 2.2 Å between images. In a larger cell BFGS relaxes each form and saddle to 0.01 eV/Å or for 110 steps, with a saddle kept from moving along its unstable mode, or along its band if none is found. It counts as lost there if its fastest atom's distance to one of its 4 nearest neighbours changes by over 0.3 Å. Any band still running 120 minutes into the search is stopped, and so is any relaxation at 180 minutes.", "Fixed settings of the denser bands in PET-OMat: up to 12 hops that still have no saddle, and may decide the easiest path or the barrier that was asked for, get such bands from two starts, and keep the lower. Those have 7 to 35 images between their ends, whatever number the run has set, and springs of 5 eV/Å². FIRE moves them whole for up to 250 steps, and only then do their top images climb, by BFGS. They are given up 220 minutes into the search, and in this potential the search's other two limits on time are 180 minutes longer than usual.", "Fixed settings of DFT's correction of a hop: it takes up to 10 quasi-Newton steps, which start from the potential's force constants and move no atom over 0.2 Å. They end once the next is predicted to change the energy by under 0.02 eV, or 0.06 after the last that is allowed, and that change is added. A saddle whose first forces reach 0.15 eV/Å (rms) is also tested by a step off it, if any step is left.", "The remaining notes are on the crystal's structure and ground state.", "In our tests on five chlorides and bromides, the gap in r²SCAN with a U was up to 1.5 eV too narrow. We have tested no fluoride, whose gap may be several eV too narrow.", "r²SCAN+U can choose the wrong magnetic order, or give one to a crystal that really has none."], "caution": "The crystal's structure or ground state is in some doubt; see the notes after the results.", "values": {"barrier_in_all_three_directions_eV": 1.57, "hops_calculated_in_DFT": [{"between": "two Li sites", "length_Å": 5.34, "direction": "in the ab plane", "saddle_above_the_lowest_form_eV": 1.57}], "neighbours_of_the_moving_ion": {"at_the_limiting_saddle": "4 F at 1.77 to 1.88 Å", "nearest_other_atom_there": "Mn at 2.67 Å", "nearest_F_there_had_they_not_moved": "1.54 to 2.22 Å", "nearest_F_when_it_is_on_its_lattice_site": "6 at 1.97 to 2.15 Å"}, "size_correction_in_the_barrier_eV": 0.04, "by_the_learned_potential_alone": {"barrier_in_all_three_directions_eV": 1.66, "energies_along_the_limiting_hop_without_size_correction_eV": [0.0, 0.3, 0.65, 1.12, 1.15, 1.39, 1.61, 1.48, 0.97, 0.26, 0.0], "limiting_hop_bows_by_Å": 1.3}}, "structure": {"cell": {"a": 8.715, "c": 4.721}, "sites": [["Li", "3e", 0.2959, 0, 0], ["Mn", "3f", 0.6367, 0, 0.5], ["Fe", "1b", 0, 0, 0.5], ["Fe", "2d", "1/3", "2/3", 0.9997], ["F", "6g", 0.0993, 0.8849, 0.7271], ["F", "6g", 0.1213, 0.5415, 0.7697], ["F", "6g", 0.2213, 0.7689, 0.2265]], "relaxed_in": "r²SCAN+U (U = 1.7 eV on Mn and 2.5 eV on Fe)", "starting_structure": "a calculated one from the Materials Project"}, "ground_state": {"method": "r²SCAN+U", "program": "dft", "energy_above_hull_meV_per_atom": 12, "magnetic_order": "ferrimagnetic"}, "notes_on_the_results": {"notes": ["The path also needs 1 other kind of hop, with a lower saddle, which this calculation left to the potential.", "The supercell's net moment is 0.0 μB with the vacancy at rest, and 0.0 at the saddle. Each was started from one pattern of spins, and other states of the spins or orbitals, which weren't searched, could shift the barrier.", "On the potential's vacancy and saddle, r²SCAN+U found forces of 0.11 eV/Å (rms). Relaxing them in r²SCAN+U moved atoms by up to 0.04 Å. That took 1 step for the vacancy and 1 step for the saddle.", "Of 3 candidate hops, the potential has a finished band for each. With no correction for the cell's size, it has the limiting hop's top at 1.61 eV. The lowest hops that this calculation left to the potential are one of 4.72 Å along c, with its top at 0.58 eV; one of 4.47 Å along ⟨1 −1 0⟩, at 0.89 eV.", "The easiest path, which crosses the crystal along c, takes 0.50 eV, by a calculation that rests partly on structures which only the potential relaxed.", "In the supercell the potential has 0.58 eV for the saddle that limits its own easiest path, and on the same structures, with no atom moved, a second potential, MACE-MPA-0, has 0.64 eV.", "The remaining notes are on the crystal's structure and ground state.", "The crystal lies 12 meV per atom above another structure of this formula, one from the Materials Project in space group P321 too but with its atoms arranged differently."]}, "run_times": {"this_property": ["The learned potential PET-OMat, relaxations and nudged elastic bands for a vacancy's hops, then single points of the smaller cell in MACE-MPA-0 (53 atoms, at least 3 paths, minima and saddles relaxed again with 323 atoms): 4.5 min on 16 vCPUs (AMD EPYC).", "The learned potential PET-OMat, finite-difference Hessian to precondition DFT's steps, 2 runs (53 atoms): 24 to 25 s each on 4 vCPUs (Intel Xeon).", "r²SCAN+U single point, 4 runs (53 atoms, 1 k-point, spin-polarised, charged cell): 24 to 36 s each on 4 vCPUs (Intel Xeon), summing to 2.0 min.", "Together these used 82 vCPU-minutes."]}}